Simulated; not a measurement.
{"formula": "CsCeIn2Cl6", "space_group": "R3", "property": "effective masses", "method": {"name": "r²SCAN+U without spin–orbit coupling or phonons, as the bare bands' conductivity masses, averaged over each edge's carriers at 300 K", "program": "The DFT code and BoltzTraP2 26.3.1"}, "notes": ["A carrier's mass is the harmonic mean over directions.", "The distance to the next band is the least at one k-point, among the states within 0.1 eV of the edge.", "A density-of-states mass is that of one band with both spins which would hold as many carriers.", "Spin–orbit coupling on its heavy atoms can change the masses markedly.", "The moments are held in their order, which a real crystal may have lost at 300 K. Another order, even of nearly the same energy, can halve or double a heavy mass.", "Values are capped at 50 mₑ. A heavier mass is only rough, and the interpolation's noise can make it far too light.", "These masses can depend strongly on the U, and with the same U two codes differed by a quarter in one of our tests. Real carriers in such a crystal may hop as small polarons, which are left out.", "Coordinates of k are in the reciprocal axes of the conventional cell.", "The remaining notes are on the crystal's structure and ground state.", "In our tests on UO₂, CeO₂ and CeF₃, the gap in r²SCAN+U was about 1 to 3 eV too narrow (against the measured gaps in Chen and Kaltsoyannis, J. Phys. Chem. C 126, 11426, 2022; Lukens et al., Chemical Science, 2023; and Itoh et al., Journal of Luminescence, 2009).", "r²SCAN+U can choose the wrong magnetic order, or give one to a crystal that really has none."], "caution": "Some of these results are doubtful; see the notes after them.", "structure": {"cell": {"a": 8.114, "c": 19.482}, "sites": [["Cs", "3a", 0, 0, 0], ["Ce", "3a", 0, 0, 0.4753], ["In", "3a", 0, 0, 0.2652], ["In", "3a", 0, 0, 0.7783], ["Cl", "9b", 0.0146, 0.6152, 0.2107], ["Cl", "9b", 0.0369, 0.2728, 0.3783]], "relaxed_in": "r²SCAN+U (U = 1 eV on Ce)", "starting_structure": "a calculated one from the Alexandria database"}, "values": {"electron_mass_mₑ": "over 50", "electron_masses_by_direction_mₑ": {"in the ab plane": "over 50", "along c": "over 50"}, "electron_density_of_states_mass_mₑ": 38, "effective_density_of_conduction_states_at_300_K_per_cm3": 5.9e+21, "conduction_bottom_at": "zone-boundary point k = (0, 0.5, 1)", "distance_to_the_next_conduction_band_of_its_spin_eV": 0.0, "distance_to_the_conduction_bottom_of_the_other_spin_eV": 0.82, "hole_mass_mₑ": "over 50", "hole_masses_by_direction_mₑ": {"in the ab plane": "over 50", "along c": "over 50"}, "hole_density_of_states_mass_mₑ": 19, "effective_density_of_valence_states_at_300_K_per_cm3": 2.1e+21, "valence_top_at": "zone-boundary point k = (0, 0, 1.5)", "distance_to_the_next_valence_band_of_its_spin_eV": 0.55, "distance_to_the_valence_top_of_the_other_spin_eV": 0.55}, "ground_state": {"method": "r²SCAN+U", "program": "dft", "energy_above_hull_meV_per_atom": 59, "magnetic_order": "ferromagnetic", "kind_of_order_is_decided_in_this_method": false}, "notes_on_the_results": {"notes": ["The conduction band comes within 0.02 eV of its bottom at the zone-boundary point k = (0, 0, 1.5) too.", "Electrons, whose edge lies at the zone-boundary point k = (0, 0.5, 1): 2100 mₑ in the ab plane and 2900 along c, with a harmonic mean of 2300. Their band comes within 0.02 eV of that edge at the zone-boundary point k = (0, 0, 1.5), where the gap counts as direct. Their density-of-states mass, that of one band with both spins which would hold as many carriers as all their valleys do, is 37.9 mₑ. Two bands of one spin meet at the edge, to within 5 meV. The other spin's edge lies about 0.82 eV higher.", "Holes, whose edge lies at the zone-boundary point k = (0, 0, 1.5): 1500 mₑ in the ab plane and 14000 along c, with a harmonic mean of 2200. Their density-of-states mass, that of one band with both spins which would hold as many carriers as all their valleys do, is 19.1 mₑ. At the edge's own wavevector, the next band of its spin lies 0.73 eV lower. Among the states within 0.1 eV of the edge, that vertical distance falls to about 0.55 eV. The other spin's edge lies about 0.55 eV lower.", "HSE06 puts the valence top at Γ, so the holes' masses may differ from these.", "The gap of these bands, 2.15 eV, is well under HSE06's, 4.25, so their edges may be other states than the real ones, or have other shapes.", "The conduction band may be cerium's 4f, which r²SCAN misplaces.", "A check of the slopes at some points suggests that the interpolation makes the electrons about 11% too heavy.", "The remaining notes are on the crystal's structure and ground state.", "The magnetic order is undecided, since the lowest states are too close to rank with confidence. The spins lie 8.0 Å or more apart and hardly couple, so they would be paramagnetic at all but the lowest temperatures."], "on_the_method": {"known_error": "We have no test on magnets or on bands as narrow as its electrons' and holes', whose masses depend strongly on the functional and the U, and whose real carriers often hop as small polarons."}}, "run_times": {"this_property": ["r²SCAN+U single point with band energies, 5 runs (10 atoms, 128 k-points, spin-polarised): from 22 s (bands at 1 k-point) to 2.8 min (bands at 320 k-points) on 16 vCPUs, summing to 7.5 min.", "BoltzTraP2, band interpolation and Boltzmann transport (10 atoms, 4 bands, 23 irreducible k-points): 3 s on 4 vCPUs (AMD EPYC).", "Together these used 2.0 vCPU-hours."]}}